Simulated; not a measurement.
{"material": "amorphous Ge₃₀Sb₂₁Se₂₆S₂₃", "nominal_atomic_percent": {"Ge": 30.0, "S": 23.0, "Sb": 21.0, "Se": 26.0}, "how_its_cells_were_made": "A learned potential (a NEP) cooled 6 melts of about 100 atoms (starting temperature 1200 K) at 0.7 K/ps, under 0.3 GPa, and another, PET-MAD, annealed them. VASP, in r²SCAN+rVV10 without spin, then relaxed each glass's atoms and volume at 0 K. The melts were cooled under a load, which was chosen to bring six trial glasses near their measured densities. So fast a quench leaves more disorder than a real glass has, and the composition may really crystallise or unmix.", "cells": 6, "density": {"method": "The volume that VASP's r²SCAN+rVV10 gave after the learned potential's quench.", "known_error": "It was about 4% under the measured density in 32 chalcogenide glasses and films.", "g_per_cm3": 4.54}, "thermal_conductivity": {"method": "Calculated by the harmonic theory of Allen and Feldman, in r²SCAN+rVV10 without spin, by our plane-wave PAW DFT code. That relaxed each cell's atoms again at its volume, to 0.003 eV/Å, and found its force constants by perturbation theory, at 300 eV and Γ. They were interpolated to 4×4×4 wavevectors, with the long-ranged forces of the Born charges. Those forces are left out in cell 2, where the filled and empty levels at that k-point, which may be a defect's, lie within 0.5 eV, and the levels there are smeared by 0.05 eV. A mode's diffusivity sums its couplings to the others by the heat flux, and we gave that sum's delta function a Gaussian's standard deviation of 0.43 to 0.46 meV, which is four spacings of the lower half of the modes. The modes have Bose–Einstein statistics, and the structure is frozen at every temperature. Anharmonicity, the long free paths of sound waves, any electrons' heat and a film's interfaces are left out.", "known_error": "It usually reads low, and it failed its check on changes. For about 35 chalcogenide glasses and films at room temperature, it gave a median of about 0.75 of the measured value, and 0.6 to 1.15 for eight in ten. Most bulk selenides read about 0.7, as did Ge₂Sb₂Te₅, the best-measured film, while one laboratory's films and two Te-rich glasses mostly read high. It followed the changes among bulk Ge–Ga–Se glasses, but among like tellurides it did worse than assuming none. Other temperatures are unchecked, and many such glasses soften or crystallise below 600 K.", "numerical_tests": "In tests on about ten chalcogenide cells, another k-point moved the value at 300 K by up to 4%, and the recommended 500 eV by about 1% at most. Leaving out the Born charges' forces lowered it by 2 to 6%. VASP's force constants, with our own sum, gave 7% more in one cell. Twice the atoms moved GeSe₂'s by −1 ± 3%.", "at_300_k_w_per_m_k": 0.177, "its_standard_error_over_the_cells": 0.004, "by_cell_at_300_k_w_per_m_k": {"1": 0.184, "2": 0.167, "3": 0.178, "4": 0.162, "5": 0.185, "6": 0.188}, "thermal_diffusivity_at_300_k_mm2_per_s": 0.125, "by_temperature_w_per_m_k": {"100 K": 0.157, "150 K": 0.168, "200 K": 0.173, "250 K": 0.176, "300 K": 0.177, "400 K": 0.179, "500 K": 0.18, "600 K": 0.18}}, "minimum_thermal_conductivity": {"method": "Cahill and Pohl's formula, for comparison, with the speeds of sound from Voigt's averages of VASP's r²SCAN+rVV10 elastic constants. For those a learned potential proposed how the ions follow a strain.", "known_error": "It reads high. For about 35 chalcogenides, the value at 300 K was a median 1.3 times the measured one, and 1.1 to 2.1 for eight in ten. Such cells' Young's moduli average about 14% under the measured ones, so the speeds are probably a little low.", "longitudinal_and_transverse_speeds_km_per_s": [2.72, 1.52], "at_300_k_w_per_m_k": 0.34, "at_high_temperature_w_per_m_k": 0.35}, "thermodynamics": {"method": "Our harmonic sums over the same r²SCAN+rVV10 modes of our DFT code, at constant volume.", "known_error": "They weren't checked against measurements. They leave out anharmonicity, expansion, the glass transition and the configurational entropy.", "heat_capacity_j_per_g_k": {"100 K": 0.221, "150 K": 0.267, "200 K": 0.291, "250 K": 0.304, "300 K": 0.311, "400 K": 0.32, "500 K": 0.324, "600 K": 0.326}, "vibrational_entropy_at_300_k_j_per_k_and_mole_of_atoms": 38.8, "zero_point_energy_mev_per_atom": 29.1}, "vibrations": {"method": "Our sums over the same harmonic r²SCAN+rVV10 modes and Allen–Feldman diffusivities of our DFT code, with the cells pooled. A participation ratio is 1 where all atoms share a mode's energy equally.", "known_error": "They weren't checked against measurements. In four cells of various glasses, VASP's wavenumbers agreed within about 5 cm⁻¹ (root mean square). So small a cell describes the lowest band poorly, and overstates a localised mode's participation ratio.", "columns": ["per cent of the modes", "their mean diffusivity in mm²/s", "per cent of the conductivity at 300 K", "their mean participation ratio at Γ", "per cent of the infrared intensity at Γ, by the Born charges of cells 1, 3, 4, 5 and 6"], "by_wavenumber_per_cm": {"0 to 50": [12.5, 0.354, 37.4, 0.41, 2.9], "50 to 100": [24.9, 0.182, 38.3, 0.43, 8.3], "100 to 150": [17.5, 0.094, 13.5, 0.31, 12.8], "150 to 200": [13.5, 0.044, 4.8, 0.17, 15.5], "200 to 250": [11.8, 0.028, 2.6, 0.12, 14.4], "250 to 300": [9.3, 0.031, 2.1, 0.09, 19.0], "300 to 350": [6.1, 0.022, 0.9, 0.05, 15.8], "350 to 400": [3.9, 0.014, 0.4, 0.04, 9.4], "400 to 450": [0.6, 0.002, 0.0, 0.02, 1.8]}}, "dielectric_response": {"method": "Perturbation theory in r²SCAN+rVV10 by our DFT code, on one shifted k-point, with the ions' part from the harmonic modes at Γ. One soft mode can dominate that part in a cell, so these are medians over cells 1, 3, 4, 5 and 6.", "known_error": "These weren't checked against measurements, and defect levels in a quenched cell's gap can inflate them. In 99 chalcogenide cells the electronic constant was a median 6% above that of a method in VASP, and the static one 9%. In cells 1, 3, 4, 5 and 6, the program warned that the k-points may be too few for this response.", "electronic_dielectric_constant": 11.7, "static_dielectric_constant": 24.8, "mean_born_charges_e": {"Ge": 2.13, "S": -2.18, "Sb": 1.72, "Se": -1.96}}, "run_times": ["r²SCAN+rVV10 relaxation, perturbation theory with a field and Allen–Feldman sums in our DFT code, 5 runs (96 to 104 atoms): 728 to 1,044 s each on 16 vCPUs (AMD EPYC, Intel Xeon).", "r²SCAN+rVV10 relaxation, perturbation theory and Allen–Feldman sums in our DFT code (104 atoms): 1,032 s on 16 vCPUs (AMD EPYC)."]}